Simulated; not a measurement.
{"formula": "CaNiCuP2", "space_group": "I-4m2", "property": "plasma frequency and Fermi velocity", "method": {"name": "r²SCAN", "program": "The DFT code and BoltzTraP2 26.3.1", "known_error": "In our tests on 28 metals, its plasma frequencies missed the measured ones by 13% in the median and were mostly too high, most of all in the magnets Fe and FeSn, at 1.7 and 2.6 times the measured."}, "notes": ["BoltzTraP2 interpolated the bands from 264 irreducible k-points. The sums over the Fermi surface are at 300 K, without spin–orbit coupling. The plasma frequency is Drude's, unscreened. All electrons are taken to have one mean free path λ, which isn't calculated. Correlations that make electrons heavier are left out."], "structure": {"cell": {"a": 3.927, "c": 9.487}, "sites": [["Ca", "2a", 0, 0, 0], ["Ni", "2c", 0, 0.5, 0.25], ["Cu", "2d", 0, 0.5, 0.75], ["P", "4e", 0, 0, 0.3798]], "relaxed_in": "r²SCAN", "starting_structure": "a calculated one from the Alexandria database"}, "values": {"plasma_frequency_eV": 4.3, "rms_fermi_velocity_1e5_m_per_s": 6.45, "resistivity_times_mean_free_path_1e-16_ohm_m2": 17.3, "lowest_plasma_frequency_eV": 4.26, "highest_plasma_frequency_eV": 4.37, "resistivity_times_mean_free_path_along_best_axis_1e-16_ohm_m2": 16.1, "resistivity_times_mean_free_path_along_worst_axis_1e-16_ohm_m2": 18.0}, "ground_state": {"method": "r²SCAN", "program": "dft", "energy_above_hull_meV_per_atom": 8, "magnetic_order": "none"}, "notes_on_the_results": {"notes": ["The plasma frequency is 4.26 eV in the ab plane and 4.37 along c, with a root mean square of 4.30. On their own k-mesh, these sums have 0.25 states per eV and atom at the Fermi level.", "The resistivity times λ is 18.0 × 10⁻¹⁶ Ω m² in the ab plane and 16.1 along c, with a harmonic mean of 17.3."]}, "run_times": {"this_property": ["r²SCAN single point with band energies, 3 runs (5 atoms, 600 k-points): from 13 s (bands at 100 k-points) to 24 s (bands at 320 k-points) on 4 vCPUs (AMD EPYC), summing to 55 s.", "BoltzTraP2, band interpolation and Boltzmann transport, 2 runs (5 atoms, 3 bands): 7 s (100 irreducible k-points) and 7 s (264 irreducible k-points) on 4 vCPUs (AMD EPYC).", "Together these used 4.6 vCPU-minutes."]}}